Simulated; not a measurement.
{"film": "amorphous In–Ga–Zn oxide (In:Ga:Zn = 4:2:3)", "defect": "an oxygen vacancy", "method": "Plane-wave PAW DFT in VASP 6.6.1, with the potentials In_d, Ga_d_GW, Zn, O and H, at 450 eV, in a periodic amorphous cell of about 72 metal atoms, made self-consistent at the one k-point (¼, ¼, ¼). Each run begins with a rough one in PBEsol, which in a charged cell gives a BRMIX warning, as it starts from neutral atoms. Every run is a single point at a structure that r²SCAN relaxed in our DFT code, in a cell that a learned potential had quenched. A defect's structure is a minimum from a search about one site. It needn't be the lowest there, nor its charge the stable one. The cell has one defect for about 100 O, and a uniform background cancels any charge. Its O are matched to the perfect film's by the least movement, which also names any vacant site, and a distance from the defect is from the nearest of that site and its H. r²SCAN and LAK are meta-GGAs, and HSE06 is a screened hybrid. A hyperfine coupling, as ESR or ENDOR sees it, is between the cell's one unpaired electron and a nucleus, with the atoms at rest, scalar relativity and no spin–orbit coupling. It has an isotropic (Fermi contact) part and a dipolar one, and its principal values include both. The core's polarisation is included for O, and left out for the metals. The nuclear g-factors are 5.586 for ¹H, −0.758 for ¹⁷O, 1.231 for ¹¹⁵In, 1.344 for ⁶⁹Ga and 0.350 for ⁶⁷Zn, from PySCF's table. An atom's spin is that within its own sphere, so the atoms' spins add up to less than one, and H's small sphere holds only about 37% of a neutral H atom's. The spread is the share of the atoms over which the spin lies, by the participation ratio of their spins' sizes. The pattern's standard deviation is that in field of all the ESR lines together, resolved splittings included, from the couplings of all the cell's In, Ga and H, taken as those isotopes, over all directions, at a g of 2 and in a much greater field. It isn't one line's width, and where one nucleus gives most of it, ESR may see separate lines. In, Ga and Zn count as bonded to O within 2.65, 2.35 and 2.5 Å, and to H within 2.45, 2.2 and 2.25, and H to O within 1.3.", "film's_making": "The film is modelled by 6 cubic, periodic and stoichiometric cells of 168 atoms, with no surface and no hydrogen of their own. A learned potential cooled each from a melt, at 10 K/ps from 1,900 to 700 K, at no pressure. 2 more of this film's cells were dropped for beginning to crystallise. r²SCAN relaxed the cells to zero pressure, though a cube keeps a shear stress of about 1 GPa, and aged them: it put a vacancy (neutral, and +2) or a proton at each O, or a hydride beside each metal atom, relaxed, undid that and relaxed again, and kept any form that was over 0.04 eV lower with no O–O or metal–metal bond. A wider search can still find lower ones. A sputtered or ALD film isn't made so, and its structure may differ.", "known_errors": "Such a form is almost never the stable one, and many sites have none. Of about 2,100, 99% lay over the mean of the two neighbouring charges in HSE06, and a neutral H atom by 1.7 to 3.2 eV. In eight small radicals in r²SCAN, each element's largest principal values were on average within 3% of those of PySCF with all electrons. In another, whose spin lies in a p orbital of O, r²SCAN's isotropic part there was 50% too large, and HSE06's 4%. At a Zn with spin in its d shell, the core's term that is left out can exceed the isotropic coupling. In six defects' cells in r²SCAN, four k-points moved the largest isotropic coupling by at most 3%, though in three the gap closed, so a larger cell, which wasn't tried, might not hold the electron so. LAK's and HSE06's values are at r²SCAN's structure, and would differ at their own. No second code has repeated a film.", "lab_check": "Against the largest principal values at ten nuclei, of interstitial Zn in ZnSe, H in CaF₂, muonium in MgO and the radicals ZnH, GaO and InO, HSE06's median miss was 5%, with eight within 30%, which passes our bars of 15% and three quarters. r²SCAN's was 5%, and LAK's 6%. But the only Ga and In among them, in GaO and InO, were 46 and 68% too small in HSE06, 30 and 44% in r²SCAN, and 10 and 12% in LAK. We found no measured coupling of a vacancy, or in a film.", "series": "Hyperfine couplings: oxygen vacancies in amorphous In–Ga–Zn oxide (In:Ga:Zn = 4:2:3)", "cell": {"name": "cell 1, site 87", "atoms_with_no_defect": "In32 Ga16 Zn24 O96", "side_Å": 12.83, "film's_density_g/cm³": 6.04}, "charge": "+1", "metals_about_the_vacant_site_in_the_perfect_film": "InGa2", "atoms_within_4_Å_of_the_defect_or_described_below,_by_their_numbers_in_this_cell,_xyz_in_Å": "the vacant site: 0.00 0.00 0.00; Ga 36: -0.12 1.77 -0.31; In 19: -1.46 -0.82 -0.86; O 146: 1.77 -0.87 -1.33; O 130: 1.74 2.10 -0.33; Ga 47: 1.26 -1.30 2.21; O 148: -2.68 -0.36 0.92; O 73: -0.28 2.61 1.31; In 28: 1.02 0.48 -2.73; O 86: -0.23 -0.56 2.89; O 72: -0.42 2.03 -2.15; O 162: 1.02 -2.71 1.06; O 80: -0.75 -0.78 -2.95; O 154: -2.38 2.12 -0.21; O 84: 2.77 -0.44 1.59; Zn 63: -0.21 1.38 2.95; Zn 67: 1.59 -2.72 -0.95; O 87: -1.78 -2.86 -0.80; O 102: -3.19 -0.26 -2.00; In 21: 3.77 -0.68 -0.68; Ga 34: -3.65 1.19 0.76; In 25: -3.26 -1.61 2.44", "electrons": "one more than O²⁻, OH⁻, H⁻ and H₂ need", "spin's_spread": {"r²SCAN": 0.053, "LAK": 0.051, "HSE06": 0.045}, "atom_with_the_most_spin_in_its_sphere": {"r²SCAN": "In 19", "LAK": "In 19", "HSE06": "In 19"}, "nuclei,_which_are_any_H_and_the_atoms_with_the_most_spin_or_contact_density": [{"nucleus": "¹¹⁵In of atom 19", "neighbours": "O at 2.06, 2.14, 2.20 and 2.21 Å; nearest metal Ga at 2.97 Å", "from_the_defect_Å": 1.89, "in_the_perfect_film": "O at 2.04, 2.05, 2.10, 2.20 and 2.20 Å; nearest metal Ga at 3.25 Å", "moved_from_there_Å": 0.17, "spin_in_s,_p_and_d": {"r²SCAN": "0.091 0.073 0.007", "LAK": "0.096 0.081 0.004", "HSE06": "0.107 0.075 0.008"}, "isotropic_coupling_MHz": {"r²SCAN": 2762, "LAK": 2722, "HSE06": 2969}, "principal_values_MHz": {"r²SCAN": [2686, 2687, 2911], "LAK": [2640, 2644, 2881], "HSE06": [2886, 2889, 3131]}}, {"nucleus": "⁶⁹Ga of atom 36", "neighbours": "O at 1.83, 1.88, 1.89 and 2.28 Å; nearest metal Zn at 2.83 Å", "from_the_defect_Å": 1.8, "in_the_perfect_film": "O at 1.84, 1.85, 1.88, 1.89 and 2.32 Å; nearest metal Zn at 2.82 Å", "moved_from_there_Å": 0.13, "spin_in_s,_p_and_d": {"r²SCAN": "0.034 0.061 0.013", "LAK": "0.033 0.061 0.013", "HSE06": "0.034 0.063 0.014"}, "isotropic_coupling_MHz": {"r²SCAN": 627, "LAK": 627, "HSE06": 625}, "principal_values_MHz": {"r²SCAN": [581, 584, 715], "LAK": [577, 580, 723], "HSE06": [578, 581, 714]}}, {"nucleus": "¹⁷O of atom 72", "neighbours_(and_how_many_O_each_metal_has)": "Ga at 1.88 Å (4 O), In at 2.19 Å (5 O), In at 2.33 Å (6 O), In at 2.41 Å (6 O)", "from_the_defect_Å": 2.99, "in_the_perfect_film": "Ga at 1.89 Å (5 O), In at 2.20 Å (5 O), In at 2.32 Å (6 O), In at 2.36 Å (6 O)", "moved_from_there_Å": 0.07, "spin_in_s,_p_and_d": {"r²SCAN": "0.003 0.059 0.000", "LAK": "0.004 0.060 0.000", "HSE06": "0.004 0.059 0.000"}, "isotropic_coupling_MHz": {"r²SCAN": -30.2, "LAK": -33.5, "HSE06": -30.2}, "principal_values_MHz": {"r²SCAN": [-18.4, -18.6, -53.5], "LAK": [-22.2, -22.3, -56.0], "HSE06": [-18.2, -18.3, -54.0]}}, {"nucleus": "¹⁷O of atom 80", "neighbours_(and_how_many_O_each_metal_has)": "Zn at 2.00 Å (4 O), In at 2.19 Å (5 O), In at 2.21 Å (4 O), In at 2.23 Å (6 O)", "from_the_defect_Å": 3.14, "in_the_perfect_film": "Zn at 2.02 Å (4 O), In at 2.18 Å (5 O), In at 2.20 Å (6 O), In at 2.20 Å (5 O)", "moved_from_there_Å": 0.04, "spin_in_s,_p_and_d": {"r²SCAN": "0.004 0.052 0.000", "LAK": "0.004 0.052 0.000", "HSE06": "0.005 0.051 0.000"}, "isotropic_coupling_MHz": {"r²SCAN": -36.4, "LAK": -37.8, "HSE06": -39.2}, "principal_values_MHz": {"r²SCAN": [-26.2, -26.4, -56.7], "LAK": [-28.2, -28.3, -56.8], "HSE06": [-28.9, -29.1, -59.6]}}, {"nucleus": "¹¹⁵In of atom 25", "neighbours": "O at 2.05, 2.11, 2.12, 2.19 and 2.28 Å; nearest metal In at 3.06 Å", "from_the_defect_Å": 4.38, "in_the_perfect_film": "O at 2.04, 2.09, 2.13, 2.21 and 2.26 Å; nearest metal In at 3.07 Å", "moved_from_there_Å": 0.09, "spin_in_s,_p_and_d": {"r²SCAN": "0.003 0.002 0.001", "LAK": "0.003 0.002 0.001", "HSE06": "0.003 0.002 0.001"}, "isotropic_coupling_MHz": {"r²SCAN": 86.0, "LAK": 67.4, "HSE06": 82.0}, "principal_values_MHz": {"r²SCAN": [83.0, 83.4, 91.5], "LAK": [64.4, 64.8, 73.0], "HSE06": [79.0, 79.4, 87.8]}}, {"nucleus": "¹¹⁵In of atom 28", "neighbours": "O at 2.08, 2.11, 2.12, 2.19 and 2.19 Å; nearest metal Ga at 2.97 Å", "from_the_defect_Å": 2.96, "in_the_perfect_film": "O at 2.08, 2.12, 2.13, 2.18 and 2.20 Å; nearest metal Zn at 2.98 Å", "moved_from_there_Å": 0.11, "spin_in_s,_p_and_d": {"r²SCAN": "-0.002 -0.003 0.000", "LAK": "-0.002 -0.003 -0.001", "HSE06": "-0.002 -0.002 0.000"}, "isotropic_coupling_MHz": {"r²SCAN": -45.4, "LAK": -51.0, "HSE06": -41.2}, "principal_values_MHz": {"r²SCAN": [-44.5, -44.8, -46.9], "LAK": [-50.0, -50.3, -52.7], "HSE06": [-40.2, -40.8, -42.7]}}], "ESR_pattern's_standard_deviation_mT": {"whole": {"r²SCAN": 285.0, "LAK": 280.8, "HSE06": 306.1}, "without_the_nucleus_that_adds_most": {"r²SCAN": 28.2, "LAK": 27.3, "HSE06": 27.6}}, "run_times": ["r²SCAN single point with spin, and hyperfine couplings, in VASP (167 atoms): 1,323 s on 16 vCPUs (Intel Xeon).", "LAK single point with spin, and hyperfine couplings, in VASP (167 atoms): 2,668 s on 16 vCPUs (AMD EPYC).", "HSE06 single point with spin, and hyperfine couplings, in VASP (167 atoms): 4,278 s on 32 vCPUs (AMD EPYC)."]}